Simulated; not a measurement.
{"formula": "Fe2B2O5", "space_group": "P-1", "property": "each d shell's own U and V, and the gap and moments with them", "method": {"name": "linear response for U and V in r²SCAN, starting from the crystal as relaxed in r²SCAN+U (U = 2.5 eV on Fe)", "program": "dft", "settings": {"element": "Fe"}, "run_in": "r²SCAN+U+V", "as_run": ["The DFT code calculated U and V by linear response in r²SCAN, from small finite shifts of the levels, in the ground state's magnetic order and with no atom moved, and repeated that until they were self-consistent."], "by_quantity": ["band gap, spin moment of Fe: r²SCAN with its own U and V"], "in_general": "U, the repulsion within a d shell, and V, that with the ligands' p shells, come from their occupations' response to shifted levels, self-consistently in r²SCAN, on the ground state's structure and magnetic order. A U belongs to its functional and orbitals, here the 2+ ions'. Gaps missed measured ones by 0.4 eV on average in chlorides, bromides and chalcogenides, and 1 in oxides. MnF₂'s is over 3 eV too narrow. The DFT code calculates the states, their responses and each U and V. Our own scripts take means, gaps and orbitals' shares from its outputs, and the middle of any V that it gives only as a range.", "caveats": ["U and V are calculated, but the orbitals on which they act were chosen here partly for giving gaps nearer to some measured ones, perhaps including this crystal's."]}, "notes": ["The DFT code calculated U and V by linear response in r²SCAN, from small finite shifts of the levels, in the ground state's magnetic order and with no atom moved, and repeated that until they were self-consistent."], "values": {"mean_U_by_linear_response_in_r²SCAN_in_eV": 6.51, "mean_V_to_the_ligands_by_linear_response_in_r²SCAN_in_eV": 0.88, "band_gap_by_r²SCAN+U+V_in_eV": 4.62, "band_gap_by_r²SCAN+U_with_its_own_U_and_no_V_in_eV": 4.64, "largest_moment_of_an_atom_by_r²SCAN+U+V_in_μB": 3.46}, "structure": {"cell": {"a": 3.265, "b": 6.134, "c": 9.395, "alpha": 104.11, "beta": 90.67, "gamma": 91.83}, "sites": [["Fe", "2i", 0.2373, 0.3636, 0.101], ["Fe", "2i", 0.2652, 0.7908, 0.6373], ["B", "2i", 0.3038, 0.3204, 0.6454], ["B", "2i", 0.3349, 0.8748, 0.1692], ["O", "2i", 0.2139, 0.0866, 0.1792], ["O", "2i", 0.2355, 0.2728, 0.4994], ["O", "2i", 0.2556, 0.5255, 0.7387], ["O", "2i", 0.262, 0.6904, 0.0571], ["O", "2i", 0.4408, 0.1419, 0.7032]], "relaxed_in": "r²SCAN+U (U = 2.5 eV on Fe)", "starting_structure": "a calculated one from the Materials Project"}, "notes_on_the_results": {"notes": ["U: Fe1 6.59 and Fe2 6.43 eV. V: Fe–O 1.45 eV at 2.01 Å and 0.54 eV at 2.34 Å, with 0.68 to 1.20 eV at lengths between. The Fe–O bonds of 2.07 to 2.38 Å take the V of those of 2.04 to 2.34 Å, here and in the mean, since they join the same two atoms of the cell.", "Even in the doubled cell that was used, the shifted atom repeats every 6.5 Å, so U and V may not have fully converged.", "Raising the d levels of one Fe atom drives electrons out of its shell at 0.0352 per eV with the potential held, and at 0.0290 once the other electrons have responded. U is roughly the difference of those two rates' reciprocals.", "Occupations of the natural d orbitals, out of 1: Fe1, 6.14 electrons, majority 1.00 × 5 and minority 0.99, 0.08, 0.05, 0.02 × 2; Fe2, 6.15 electrons, majority 1.00 × 5 and minority 0.99, 0.06 × 2, 0.02 × 2.", "Band gap: U and V give 4.62 eV, the same U alone gives 4.64 eV, and plain r²SCAN gives 0.78 eV.", "Moments within atomic spheres, with U and V, with the same U alone and with neither, in turn: Fe1 3.46, 3.47 and 3.39; Fe2 3.46, 3.48 and 3.39 μB.", "Within 0.3 eV of the k-mesh's band edges, the valence band is 53% O p and 44% Fe d, and the conduction band 3% Fe d and 97% other orbitals. Here d is counted on the 2+ ions' orbitals, and the other orbitals are all the rest, such as s bands and the other cations' empty shells. So large a U sinks the filled d levels too far: the top came out mostly O p even in oxides whose real top is a 3d shell's, such as LiCoO₂, so this can't show whether the real top is d or p."]}, "run_times": {"this_calculation": ["r²SCAN+U+V self-consistent Hubbard parameters by finite-difference linear response in the cell and a supercell, with ground states and bands (288 atoms, 2 k-points, spin-polarised): 4.9 h on 60 vCPUs (AMD EPYC)."]}}